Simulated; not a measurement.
{"formula": "Cu2ZnO3", "space_group": "Pmmn", "property": "phonon spectrum", "method": {"name": "harmonic phonons by finite displacements in r²SCAN", "program": "The DFT code for the forces and phonopy 4.13 for the interpolation, with our own scripts for the force constants and sums", "known_error": "In our tests of r²SCAN on magnetic insulators, mostly with a U, the highest optical frequency at Γ, without any longitudinal shift, was typically 1% from the measured one and at worst 35% (17 crystals), and the entropy, which lacks the spins' part, up to 22% too low (4)."}, "notes": ["The force constants are from frozen waves at 8 distinct wavevectors, on a superlattice that is at least 6 Å across.", "Its magnetic state has less symmetry than its space group, as has any distortion that comes with it, which can split modes, and where it makes two kinds of one named point, the softer is listed.", "The LO–TO splitting is from Born charges and ε∞ found by perturbation theory with PBEsol+U, on the crystal as relaxed in PBEsol+U, with a U of 7 eV on Cu, so the longitudinal modes and the highest frequency are less sure than the rest.", "The optical frequencies at Γ are without the shift of the longitudinal modes.", "On a superlattice under 10 Å across the displacements may be off by 5% or more, since it has few of the long waves on which they rest.", "The sums over the modes are given whether or not the crystal survives to each temperature, and leave out anharmonicity, thermal expansion and the spins' part.", "An instability between the calculated wavevectors could be missed, as could a weak one to a uniform strain.", "The Debye temperature is that of a Debye spectrum with the same mean frequency, and can lie far from the usual one, which rests on the sound waves.", "The dispersion's lines are in the reciprocal axes of the conventional cell, and run from Γ up to the wave that doubles the primitive cell. A point with * is interpolated, which is least sure for the lowest branches, and can make a real mode imaginary. At ζ = 0 the longitudinal modes have their shift for that direction. On a superlattice under 10 Å across, a low mode with * can be off by half or more, as one was in our test of HfVGe. The moments make some equivalent directions unlike. Each line is only one of those, and its indices don't say which.", "Wavevectors q are in the reciprocal axes of the conventional cell.", "The remaining notes are on the crystal's structure and ground state.", "r²SCAN can choose the wrong magnetic order, or give one to a crystal that really has none."], "caution": "The crystal's structure or ground state is in some doubt; see the notes after the results.", "structure": {"origin_choice": 2, "cell": {"a": 3.912, "b": 9.52, "c": 3.298}, "sites": [["Cu", "4e", 0.25, 0.5858, 0.1786], ["Zn", "2a", 0.25, 0.25, 0.3239], ["O", "2b", 0.25, 0.75, 0.5166], ["O", "4e", 0.25, 0.0916, 0.8876]], "relaxed_in": "r²SCAN", "starting_structure": "a calculated one from the Open Quantum Materials Database"}, "values": {"has_imaginary_modes": false, "highest_frequency_cm-1": 580, "optical_frequencies_at_gamma_cm-1": [75, 79, 115, 118, 124, 139, 142, 149, 175, 176, 187, 208, 213, 228, 249, 276, 290, 291, 314, 398, 423, 443, 448, 477, 478, 504, 508, 509, 529, 547, 548, 553, 570], "highest_longitudinal_frequency_at_gamma_cm-1": 580, "frequencies_at_zone_boundary_cm-1": {"q = (0, 1/2, 0)": [36, 36, 62, 62, 87, 87, 118, 118, 140, 140, 165, 165, 183, 183, 220, 220, 234, 234, 282, 282, 310, 310, 405, 405, 477, 477, 479, 479, 506, 506, 516, 516, 564, 564, 570, 570], "q = (0, 0, 1/2)": [60, 90, 97, 104, 118, 119, 129, 133, 136, 141, 160, 167, 175, 202, 209, 209, 233, 264, 310, 333, 352, 372, 427, 442, 442, 465, 493, 496, 502, 507, 510, 510, 514, 518, 549, 553], "q = (0, 1/2, 1/2)": [78, 78, 108, 108, 110, 110, 130, 130, 152, 152, 156, 156, 183, 183, 209, 209, 244, 244, 322, 322, 367, 367, 434, 434, 474, 474, 474, 474, 494, 494, 510, 510, 527, 527, 551, 551], "q = (1/2, 0, 0)": [80, 80, 98, 98, 122, 122, 138, 138, 155, 155, 159, 159, 247, 247, 262, 262, 279, 279, 289, 289, 296, 296, 342, 342, 361, 361, 425, 425, 479, 479, 497, 497, 534, 534, 569, 569], "q = (1/2, 1/2, 0)": [83, 84, 97, 98, 120, 121, 136, 139, 150, 154, 158, 159, 257, 257, 263, 264, 269, 272, 284, 285, 298, 301, 342, 343, 357, 357, 438, 441, 454, 454, 510, 513, 533, 536, 567, 568], "q = (1/2, 0, 1/2)": [95, 95, 100, 100, 137, 137, 140, 140, 173, 173, 192, 192, 244, 244, 276, 276, 293, 293, 297, 297, 306, 306, 374, 374, 377, 377, 452, 452, 497, 497, 502, 502, 507, 507, 539, 539], "q = (1/2, 1/2, 1/2)": [104, 104, 110, 110, 116, 118, 133, 133, 174, 178, 192, 194, 246, 246, 278, 282, 289, 292, 304, 305, 311, 311, 351, 352, 386, 386, 463, 463, 481, 482, 500, 503, 509, 513, 540, 541]}, "dispersion_cm-1": {"(ζ, 0, 0)": {"ζ = 0": [0, 0, 0, 75, 79, 115, 118, 124, 139, 142, 149, 175, 176, 190, 208, 213, 228, 249, 276, 290, 291, 314, 398, 423, 443, 448, 477, 504, 508, 509, 515, 547, 548, 553, 570, 579], "ζ = 1/4*": [55, 59, 85, 94, 97, 101, 120, 141, 145, 152, 158, 186, 189, 220, 230, 251, 256, 267, 270, 277, 279, 299, 372, 390, 398, 415, 436, 446, 491, 494, 536, 543, 544, 555, 556, 572], "ζ = 1/2": [80, 80, 98, 98, 122, 122, 138, 138, 155, 155, 159, 159, 247, 247, 262, 262, 279, 279, 289, 289, 296, 296, 342, 342, 361, 361, 425, 425, 479, 479, 497, 497, 534, 534, 569, 569]}, "(0, ζ, 0)": {"ζ = 0": [0, 0, 0, 75, 91, 115, 118, 124, 139, 142, 149, 175, 184, 187, 208, 213, 228, 249, 276, 291, 310, 314, 398, 423, 448, 468, 477, 478, 504, 508, 529, 547, 548, 553, 570, 577], "ζ = 1/4*": [18, 31, 39, 64, 91, 104, 115, 128, 139, 144, 146, 180, 180, 184, 215, 216, 228, 245, 277, 288, 310, 313, 399, 416, 458, 477, 478, 481, 497, 510, 525, 529, 557, 561, 568, 575], "ζ = 1/2": [36, 36, 62, 62, 87, 87, 118, 118, 140, 140, 165, 165, 183, 183, 220, 220, 234, 234, 282, 282, 310, 310, 405, 405, 477, 477, 479, 479, 506, 506, 516, 516, 564, 564, 570, 570]}, "(0, 0, ζ)": {"ζ = 0": [0, 0, 0, 75, 79, 115, 118, 124, 142, 149, 150, 176, 184, 187, 208, 213, 228, 249, 276, 290, 291, 364, 423, 443, 448, 466, 477, 478, 504, 508, 509, 529, 547, 553, 553, 570], "ζ = 1/4*": [39, 66, 86, 93, 105, 117, 122, 128, 141, 142, 163, 170, 177, 189, 211, 215, 224, 256, 299, 317, 322, 376, 428, 434, 443, 464, 482, 487, 502, 509, 509, 522, 529, 533, 551, 563], "ζ = 1/2": [60, 90, 97, 104, 118, 119, 129, 133, 136, 141, 160, 167, 175, 202, 209, 209, 233, 264, 310, 333, 352, 372, 427, 442, 442, 465, 493, 496, 502, 507, 510, 510, 514, 518, 549, 553]}}, "density_of_states": {"bin_width_cm-1": 40, "percent_of_modes": [0, 4, 10, 12, 9, 5, 9, 9, 3, 5, 4, 7, 9, 11, 2]}, "mean_frequency_cm-1": 302, "mean_frequency_by_element_cm-1": {"Cu": 212, "Zn": 164, "O": 407}, "debye_temperature_of_the_mean_frequency_K": 579, "widest_gap_cm-1": 0, "zero_point_energy_meV_per_atom": 56.1, "vibrational_free_energy_meV_per_atom": {"50 K": 56, "100 K": 54, "200 K": 43, "298 K": 24, "600 K": -74, "1000 K": -259}, "vibrational_entropy_J_per_K_mol_atoms": {"50 K": 1.7, "100 K": 6.0, "200 K": 15.1, "298 K": 22.5, "600 K": 38.1, "1000 K": 50.5}, "isochoric_heat_capacity_J_per_K_mol_atoms": {"50 K": 3.7, "100 K": 9.3, "200 K": 16.8, "298 K": 20.4, "600 K": 23.6, "1000 K": 24.5}, "isochoric_specific_heat_at_298_K_J_per_g_K": 0.509, "mean_on_site_force_constant_N_per_m": {"Cu": 225, "Zn": 128, "O": 172}, "rms_displacement_along_one_axis_at_298_K_Å": {"Cu": 0.086, "Zn": 0.095, "O": 0.092}, "rms_displacement_along_one_axis_at_0_K_Å": {"Cu": 0.042, "Zn": 0.045, "O": 0.057}, "rms_displacement_by_axis_at_298_K_Å": {"Cu": {"a": 0.069, "b": 0.082, "c": 0.104}, "Zn": {"a": 0.078, "b": 0.103, "c": 0.101}, "O": {"a": 0.076, "b": 0.088, "c": 0.109}}}, "ground_state": {"method": "r²SCAN", "program": "dft", "energy_above_hull_meV_per_atom": 65, "magnetic_order": "antiferromagnetic"}, "notes_on_the_results": {"notes": ["The zone's boundary is listed only where a wave doubles the cell. The softest mode there has 51% of its kinetic energy on Cu, 29% on Zn and 20% on O, and moves the atoms mostly along c.", "The spectrum has no gap wider than 6 cm⁻¹.", "The forces are those of its calculated antiferromagnetic order at 0 K.", "The remaining notes are on the crystal's structure and ground state.", "Without a U, the gap in r²SCAN of a compound with moments on an open d shell can be several times too narrow."]}, "run_times": {"this_property": ["r²SCAN single point, 85 runs (spin-polarised): from 15 s (24 atoms, 96 k-points) to 1.7 min (48 atoms, 48 k-points) on 16 vCPUs (AMD EPYC), summing to 74 min.", "PBEsol+U single point, 4 runs (24 atoms, spin-polarised): from 12 s (18 k-points, light settings) to 24 s (48 k-points) on 4 vCPUs (AMD EPYC), summing to 71 s.", "PBEsol+U single point (24 atoms, 144 k-points, spin-polarised): 18 s on 16 vCPUs (AMD EPYC).", "PBEsol+U search for the lowest filling of the orbitals, 2 runs (24 atoms, 15 k-points, spin-polarised, light settings): 10 to 26 s each on 4 vCPUs (AMD EPYC).", "PBEsol+U relaxation (24 atoms, 48 k-points, spin-polarised, 6 steps): 16 s on 16 vCPUs (AMD EPYC).", "PBEsol+U single point with band energies, 3 runs (24 atoms, 144 k-points, spin-polarised): from 19 s (bands at 26 k-points) to 33 s (bands at 93 k-points) on 16 vCPUs (AMD EPYC), summing to 76 s.", "PBEsol+U DFPT permittivity and Born charges with their ground state (24 atoms, 60 k-points, 432-point k-mesh for the field's response in a reduced basis, spin-polarised): 7.4 min on 32 vCPUs (AMD EPYC).", "phonopy, phonon spectrum and thermal properties from given force constants (12 atoms): 4 s on 4 vCPUs (AMD EPYC).", "phonopy, phonon density of states from given force constants (12 atoms): 3 s on 4 vCPUs (AMD EPYC).", "phonopy, phonon dispersion from given force constants (12 atoms): 2 s on 4 vCPUs (AMD EPYC).", "Together these used 24 vCPU-hours."]}}